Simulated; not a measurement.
{"formula": "LiTlZn2O4", "space_group": "I-42m", "property": "band gap under pressure", "method": {"name": "r²SCAN, from cells of slightly less and more volume with the shape and atoms relaxed, at 0 K", "program": "dft", "known_error": "In our tests of r²SCAN on nine mostly stiff crystals without moments, the gap's dE/d ln V was on average 1.0 eV from the measured one and its dE/dP 7 meV per GPa, though a soft crystal's error per GPa can be many times that."}, "notes": ["The slopes leave out spin–orbit coupling, which can change them.", "The remaining notes are on the crystal's structure and ground state.", "The gap of an oxide of Zn, Cd, In or tetravalent Sn in r²SCAN is often half the real one."], "caution": "Some of these results are doubtful; see the notes after them.", "structure": {"cell": {"a": 4.603, "c": 9.551}, "sites": [["Li", "2a", 0, 0, 0], ["Tl", "2b", 0, 0, 0.5], ["Zn", "4d", 0, 0.5, 0.25], ["O", "8i", 0.2322, 0.2322, 0.1332]], "relaxed_in": "r²SCAN", "starting_structure": "a calculated one from the Alexandria database"}, "values": {"gap_slope_with_pressure_meV_per_GPa": -0.7, "gap_slope_with_log_volume_eV": 0.08, "least_direct_gap_slope_with_log_volume_eV": 0.08, "hydrostatic_bulk_modulus_GPa": 101}, "ground_state": {"method": "r²SCAN", "program": "dft", "energy_above_hull_meV_per_atom": 27, "band_gap_eV": 0.75, "band_gap_with_spin_orbit_eV": 0.74, "magnetic_order": "none"}, "notes_on_the_results": {"notes": ["With 2% less and more volume (steps of 0.02 in ln V), and the shape and atoms relaxed, the pressure changes by +2.10 and −1.93 GPa, which is a bulk modulus of 101 GPa. Each 1% of volume changes a by 0.38% and c by 0.25%.", "The r²SCAN gap changes by −2 meV when squeezed and by +1 meV when stretched, so dE/d ln V is 0.08 eV and dE/dP is −0.7 meV per GPa.", "The gap stays direct, so the least direct gap has nearly the same slope.", "A slope of under 1 eV in the volume is within the method's error, so even its sign is unsure."]}, "run_times": {"this_property": ["r²SCAN relaxation in a fixed cell, 5 runs (8 atoms, 400 k-points): from 5 s (2 steps) to 11 s (3 steps) on 4 vCPUs (AMD EPYC), summing to 40 s.", "r²SCAN single point with band energies, 3 runs (8 atoms, bands at 39 k-points): from 5 s (245 k-points) to 5 s (200 k-points) on 4 vCPUs (AMD EPYC), summing to 15 s.", "Together these used 3.7 vCPU-minutes."]}}